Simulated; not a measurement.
{"formula": "Ba2Au3Zn4Sn", "space_group": "P-4m2", "property": "plasma frequency and Fermi velocity", "method": {"name": "r²SCAN", "program": "The DFT code and BoltzTraP2 26.3.1", "known_error": "In our tests on 28 metals, its plasma frequencies missed the measured ones by 13% in the median and were mostly too high, most of all in the magnets Fe and FeSn, at 1.7 and 2.6 times the measured."}, "notes": ["BoltzTraP2 interpolated the bands from 594 irreducible k-points. The sums over the Fermi surface are at 300 K, without spin–orbit coupling. The plasma frequency is Drude's, unscreened. All electrons are taken to have one mean free path λ, which isn't calculated. Correlations that make electrons heavier are left out."], "structure": {"cell": {"a": 4.636, "c": 10.806}, "sites": [["Ba", "2g", 0, 0.5, 0.2546], ["Au", "1a", 0, 0, 0], ["Au", "2g", 0, 0.5, 0.6188], ["Zn", "1c", 0.5, 0.5, 0.5], ["Zn", "1d", 0, 0, 0.5], ["Zn", "2g", 0, 0.5, 0.8637], ["Sn", "1b", 0.5, 0.5, 0]], "relaxed_in": "r²SCAN", "starting_structure": "a calculated one from the Alexandria database"}, "values": {"plasma_frequency_eV": 3.8, "rms_fermi_velocity_1e5_m_per_s": 5.08, "resistivity_times_mean_free_path_1e-16_ohm_m2": 19.2, "lowest_plasma_frequency_eV": 2.34, "highest_plasma_frequency_eV": 4.35, "resistivity_times_mean_free_path_along_best_axis_1e-16_ohm_m2": 14.8, "resistivity_times_mean_free_path_along_worst_axis_1e-16_ohm_m2": 47.9}, "ground_state": {"method": "r²SCAN", "program": "dft", "energy_above_hull_meV_per_atom": 44, "magnetic_order": "none"}, "notes_on_the_results": {"notes": ["The plasma frequency is 4.35 eV in the ab plane and 2.34 along c, with a root mean square of 3.80. On their own k-mesh, these sums have 0.50 states per eV and atom at the Fermi level.", "The resistivity times λ is 14.8 × 10⁻¹⁶ Ω m² in the ab plane and 47.9 along c, with a harmonic mean of 19.2."]}, "run_times": {"this_property": ["r²SCAN single point with band energies (10 atoms, 196 k-points, bands at 40 k-points): 35 s on 4 vCPUs (AMD EPYC).", "r²SCAN single point with band energies, 6 runs (10 atoms, 196 k-points): from 15 s (bands at 98 k-points) to 41 s (bands at 320 k-points) on 16 vCPUs (AMD EPYC), summing to 3.1 min.", "BoltzTraP2, band interpolation and Boltzmann transport, 4 runs (10 atoms): from 4 s (8 bands, 40 irreducible k-points) to 6 s (8 bands, 594 irreducible k-points) on 4 vCPUs (AMD EPYC), summing to 20 s.", "Together these used 53 vCPU-minutes."]}}